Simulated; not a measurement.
{"fragment": "Cl", "formula": "Cl", "covered_by": "SiCl*, 6 in the cell, or 5.4 a nm²", "face": "CoSi₂(111)", "about": "Part of a network of reactions for the thermal atomic layer deposition of CoSi2 on itself. The slab was cut from the crystal at rev-vdW-DF2's lattice (a = 5.349 Å), and is 10.7 Å thick, with its lowest 50% of atoms held and Si outermost. In rev-vdW-DF2 it had the lowest surface energy of 18 endings of 9 low-index faces that aren't polar, each in its smallest cell, at chemical potentials midway between those of the film's equilibria with its two neighbouring solids. In rev-vdW-DF2's tests of this slab with Cl, CO and an adatom, a finer k-mesh than the energies' moved an energy of adsorption by up to 0.02 eV (1.6%), a wider cell (where the site was the same) by 0.01 eV (1.2%), and more held layers by 0.09 eV (7.5%), where the percentages are of those energies' mean size.", "method": "Plane-wave PAW DFT in our DFT code. rev-vdW-DF2 made the structures and vibrations, from starts that learned potentials proposed, and r²SCAN+rVV10, optB88-vdW and RPBE are single points on those structures. optB88-vdW is close kin to rev-vdW-DF2, so their agreement shows little. RPBE has no dispersion, so it binds large fragments too weakly, to the slab and to each other. A star marks what is adsorbed. Energies are electronic, with no zero-point energy unless they say so. PET-MAD ran with D3 dispersion. The slab is Co36Si72, with its lowest 54 atoms held, in a cell of 1.12 nm² by 27.5 Å, with a dipole correction. Its k-mesh is 2×2 shifted for structures and 3×3 shifted for energies, which are extrapolated from a Gaussian smearing of 0.2 eV. Each energy had a search for lower electronic states. rev-vdW-DF2's also tested for a magnet, and the other methods have spin only where it found one. In a bond or a structure the slab's atoms are marked (s) and the layer's (l), and z is from the slab's highest atom under the layer alone. Atoms count as bonded within 1.22 times the sum of their covalent radii plus 0.1 Å, and hollows of different stacking aren't told apart. Wavenumbers are with the slab held still, so by the reduced mass the stretch of a bond to one of its atoms is too low, by up to about half where that atom is much the lighter. The layer is held still too, so the stretch of a heavy atom's bond to one of its light atoms can be several times too low. The layer's copies are spectators, and whatever the equation names is added to them. Every structure has that same count, which stay whole on the slab but are arranged anew, and its energy is taken against the layer alone, as its own search arranged it, which needn't be the lowest way. What is added can squeeze the spectators into the rest of a small cell, which can cost more than on a wide face at this coverage. Only a metal atom that is added, bare or in a complex, may bond to spectators, and not if one of its ligands is their like. Any other bond to one counts as another species, and so as another step. Whether such a layer would form, or last at a process's temperature, isn't tested here.", "the_layer_alone_in_rev-vdW-DF2": {"copies_by_their_bonds": {"Si to 1 Co and 2 Si": 6}, "contacts_of_bonding_length_between_copies": {"Si–Si": 6}}, "known_errors": ["Against 9 binding energies of H, O and small molecules on Ru, Rh and Ir, derived from measurements, the mean absolute error was 0.33 eV (29% of the mean size) in rev-vdW-DF2, 0.49 (43%) in r²SCAN+rVV10, 0.33 (29%) in optB88-vdW and 0.29 (25%) in RPBE. In rev-vdW-DF2, all of them were too strong. RPBE's error is mostly that of NH₃ and two alkanes, which it binds too weakly or not at all. In rev-vdW-DF2, 7 differences between them of over 0.2 eV (0.61 on average) were 25% off, and 100% had the right sign. So rev-vdW-DF2 missed our pass mark (0.2 eV and 25%, with differences under 50% off and 85% right in sign). Trends between faces are barely tested. No measured case had a halogen, a precursor or a large ligand, or was on Mo or a compound.", "That check is of clean faces. Among spectators only two values were checked, water's binding among O on Ru and CO's barrier to burning among O on Rh (with 0.44 of a layer, against the measured 0.5), and the mean absolute error was 0.18 eV (20% of the mean size) in rev-vdW-DF2, 0.33 (37%) in r²SCAN+rVV10, 0.18 (21%) in optB88-vdW and 0.27 (30%) in RPBE. These are too few for a pass.", "A lower arrangement may exist. A fragment that is no step's reactant has seldom had such a start.", "Of 161 random states and tops on covered faces, a search twice as long from another seed found one lower by over 0.1 eV for 29 (18%), by 1.12 eV at most, and only a higher one for 25. It found one for 1 of the 2 that had none.", "In 14 random cases with no spin in the narrower cells, VASP's r²SCAN+rVV10 gave the saddles' heights over their two ends within 0.008 eV of this program's on average (1.0% of their mean size), and 0.04 eV at worst."], "search": "The learned potential PET-MAD relaxed 65 starts, and then 32 changes to the lowest. Some were set aside, as a spectator broke up (3 starts); it bonded to a spectator (1 start); a spectator rose out of contact with the slab (1 start). Another learned potential relaxed the lowest again. DFT relaxed 2 of the proposed structures.", "reaction": "Cl(g) → Cl*", "its_energy_eV": {"covered": {"rev-vdW-DF2": -3.04, "r²SCAN+rVV10": -3.2, "optB88-vdW": -2.99, "RPBE": -2.45, "range": "0.75 eV, 26% of their mean size (0.21 eV without RPBE)", "signs": "agree"}, "clean": {"rev-vdW-DF2": -3.22, "r²SCAN+rVV10": -3.37, "optB88-vdW": -3.16, "RPBE": -2.75}}, "rise_from_the_clean_face_eV": {"rev-vdW-DF2": 0.18, "r²SCAN+rVV10": 0.17, "optB88-vdW": 0.17, "RPBE": 0.3, "range": "0.13 eV, 63% of their mean size (0.01 eV without RPBE)", "signs": "agree"}, "in_rev-vdW-DF2": {"bonded": "Cl to 1 Co and 1 Si", "bonded_on_the_clean_face": "Cl to 1 Co and 1 Si", "bonds_to_the_slab_Å": {"Cl1–Si(s)": [2.19], "Cl1–Co(s)": [2.44]}, "bader_charge_e": -0.64, "work_function_eV": {"the_layer_alone": 4.97, "with_it": 4.93}, "wavenumbers_cm-1": "102 136 255", "to_the_nearest_spectators_Å": ["Cl1–Cl(l) 3.52", "Cl1–Si(l) 4.16", "Cl1–Si(l) 4.62"], "structure_Å": "Cl1 0.00 0.00 1.68; Co(s) 0.83 0.43 -0.57; Si(s) -1.18 -0.70 -0.04; Cl(l) -1.15 -2.85 3.39; Si(l) 3.31 -2.52 1.47; Si(l) 4.60 -0.33 1.46"}, "run_times": ["a search for a fragment's layers with the learned potential PET-MAD (144 atoms): 2,757 s on 16 vCPUs (AMD EPYC).", "anneals by molecular dynamics, and relaxations with a learned potential, and not DFT (120 atoms): 123 s on one shared H100.", "relaxations with a learned potential, and not DFT, 2 runs (120 to 121 atoms): 1 s each on one shared H100.", "rev-vdW-DF2 relaxation of a slab in our DFT code, 5 runs (120 to 121 atoms): 65 to 230 s each on 16 vCPUs (AMD EPYC, Intel Xeon).", "rev-vdW-DF2 single point on a slab in our DFT code, with a search for lower electronic states, 3 runs (120 to 121 atoms): 75 to 396 s each on 16 vCPUs (AMD EPYC, Intel Xeon).", "a search for a fragment's poses with the learned potential PET-MAD (109 atoms): 85 s on 16 vCPUs (AMD EPYC).", "a search for a fragment's poses among spectators with the learned potential PET-MAD (121 atoms): 464 s on 16 vCPUs (AMD EPYC).", "r²SCAN+rVV10 single point on a slab in our DFT code, with a search for lower electronic states, 2 runs (120 to 121 atoms): 157 to 352 s each on 16 vCPUs (AMD EPYC, Intel Xeon).", "optB88-vdW single point on a slab in our DFT code, with a search for lower electronic states, 2 runs (120 to 121 atoms): 83 to 211 s each on 16 vCPUs (AMD EPYC, Intel Xeon).", "RPBE single point on a slab in our DFT code, with a search for lower electronic states, 2 runs (120 to 121 atoms): 60 to 70 s each on 16 vCPUs (AMD EPYC).", "rev-vdW-DF2 force constants of an adsorbate by finite differences in our DFT code (121 atoms): 206 s on 16 vCPUs (Intel Xeon)."]}